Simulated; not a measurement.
{"formula": "Hf4CoC2", "space_group": "Cmcm", "property": "electric field gradients and quadrupole couplings", "method": {"name": "r²SCAN", "program": "dft", "known_error": "In our tests on 74 crystals, none a known magnet or with a U, 83 quadrupole couplings lay typically 10% from the measured ones, but small ones can be far off, and in four salts with nearly degenerate d orbitals Fe's Mössbauer splittings were mostly 1.6 to 3 times too large."}, "notes": ["The gradients are for atoms at rest. Vzz is the tensor's principal value of largest size. A coupling is the size of eQVzz/h, for the isotope's tabulated quadrupole moment Q (Stone, IAEA, INDC(NDS)-0833, 2021). A site's number counts its element's sites in the structure's order.", "Spin–orbit coupling is left out, which can move the gradients at and beside Hf. In our tests it moved some heavy elements' by next to nothing, and Bi's in Bi₂Se₃ by over half.", "The gradients are those of the magnetic state, whose order, uneven filling of the orbitals or slight distortion can give a site a gradient or an asymmetry that the structure's symmetry forbids. Where it makes a site's atoms differ, the largest is given. An NQR line leaves out the hyperfine field of that order, which would split it.", "The remaining notes are on the crystal's structure and ground state.", "r²SCAN puts the magnetic metals Cr, Fe and Co too low in energy beside many of their compounds, so one that has been made can seem unstable, most of all where that element is among its competing phases.", "r²SCAN can give a metal moments that are too large, or that the real one lacks, and can choose the wrong order."], "caution": "Some of these results are doubtful; see the notes after them.", "structure": {"cell": {"a": 3.276, "b": 10.962, "c": 11.709}, "sites": [["Hf", "4a", 0, 0, 0], ["Hf", "4c", 0, 0.4389, 0.25], ["Hf", "8f", 0, 0.2705, 0.6116], ["Co", "4c", 0, 0.112, 0.25], ["C", "8f", 0, 0.3648, 0.0599]], "relaxed_in": "r²SCAN", "starting_structure": "a calculated one from the Alexandria database"}, "values": {"sites": {"Hf1": {"Vzz_1e21_V_per_m2": 30.6, "asymmetry": 0.05, "isotope": "177Hf", "quadrupole_coupling_size_MHz": 2496, "highest_NQR_line_MHz": 535}, "Hf2": {"Vzz_1e21_V_per_m2": -19.6, "asymmetry": 0.26, "isotope": "177Hf", "quadrupole_coupling_size_MHz": 1596, "highest_NQR_line_MHz": 340}, "Hf3": {"Vzz_1e21_V_per_m2": 9.41, "asymmetry": 0.64, "isotope": "177Hf", "quadrupole_coupling_size_MHz": 767, "highest_NQR_line_MHz": 157}, "Co": {"Vzz_1e21_V_per_m2": -8.75, "asymmetry": 0.66, "Vzz_axis": "along c", "isotope": "59Co", "quadrupole_coupling_size_MHz": 88.9, "highest_NQR_line_MHz": 18.2}, "C": {"Vzz_1e21_V_per_m2": 0.31, "asymmetry": 0.71}}}, "ground_state": {"method": "r²SCAN", "program": "dft", "energy_above_hull_meV_per_atom": 79, "magnetic_order": "antiferromagnetic"}, "notes_on_the_results": {"notes": ["By Löwdin's projections, Co's d orbitals hold 7.86 electrons, and dxy + dx²−y² − (dxz + dyz)/2 − dz² is −0.08, with z along the axis of Vzz. These counts move charge from anions to cations, so they compare only between sites with like neighbours, and to about 0.03 electron. A positive imbalance makes Vzz more positive, but uneven p orbitals, which aren't counted, often outweigh it.", "At Hf1, Hf2, Hf3 and C, a coarser mesh of k-points may change the gradient by up to a quarter, or by 0.04 × 10²¹ V/m² where it is small."]}, "run_times": {"this_property": ["r²SCAN single point with electric field gradients, 2 runs (28 atoms, spin-polarised): 2.5 min (126 k-points) and 3.9 min (264 k-points) on 16 vCPUs (Intel Xeon).", "r²SCAN single point (28 atoms, 240 k-points, spin-polarised): 2.0 min on 16 vCPUs (AMD EPYC).", "Together these used 2.2 vCPU-hours."]}}